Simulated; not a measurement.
{"formula": "Ti3AlN", "space_group": "Pm-3m", "property": "plasma frequency and Fermi velocity", "method": {"name": "r²SCAN", "program": "The DFT code and BoltzTraP2 26.3.1", "known_error": "In our tests on 28 metals, its plasma frequencies missed the measured ones by 13% in the median and were mostly too high, most of all in the magnets Fe and FeSn, at 1.7 and 2.6 times the measured."}, "notes": ["BoltzTraP2 interpolated the bands from 280 irreducible k-points. The sums over the Fermi surface are at 300 K, without spin–orbit coupling. The plasma frequency is Drude's, unscreened. All electrons are taken to have one mean free path λ, which isn't calculated. Correlations that make electrons heavier are left out.", "The remaining notes are on the crystal's structure and ground state.", "A real form can lie above another if it is made at high pressure or temperature. DFT can also misrank two forms, as r²SCAN puts rutile above anatase, and hcp Co above bcc."], "values": {"plasma_frequency_eV": 2.11, "rms_fermi_velocity_1e5_m_per_s": 1.77, "resistivity_times_mean_free_path_1e-16_ohm_m2": 21.0}, "structure": {"cell": {"a": 4.111}, "sites": [["Ti", "3c", 0, 0.5, 0.5], ["Al", "1a", 0, 0, 0], ["N", "1b", 0.5, 0.5, 0.5]], "relaxed_in": "r²SCAN", "starting_structure": "a calculated one from the Materials Project"}, "ground_state": {"method": "r²SCAN", "program": "dft", "energy_above_hull_meV_per_atom": 55, "magnetic_order": "none"}, "notes_on_the_results": {"notes": ["The remaining notes are on the crystal's structure and ground state.", "The crystal lies 55 meV per atom above another structure of this formula, one built by analogy with a form of Hf₃AlN, in space group Cmcm."]}, "run_times": {"this_property": ["r²SCAN single point with band energies, 5 runs (5 atoms, 686 k-points): from 5 s (bands at 56 k-points) to 10 s (bands at 320 k-points) on 4 vCPUs, summing to 36 s.", "BoltzTraP2, band interpolation and Boltzmann transport, 3 runs (5 atoms, 6 bands): from 4 s (56 irreducible k-points) to 6 s (280 irreducible k-points) on 4 vCPUs (AMD EPYC), summing to 15 s.", "Together these used 3.4 vCPU-minutes."]}}